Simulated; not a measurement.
{"formula": "Ta2VPd9", "space_group": "P4/mmm", "property": "electric field gradients and quadrupole couplings", "method": {"name": "r²SCAN", "program": "dft", "known_error": "In our tests on 74 crystals, none a known magnet or with a U, 83 quadrupole couplings lay typically 10% from the measured ones, but small ones can be far off, and in four salts with nearly degenerate d orbitals Fe's Mössbauer splittings were mostly 1.6 to 3 times too large."}, "notes": ["Spin–orbit coupling is left out, which can move the gradients at and beside Ta. In our tests it moved some heavy elements' by next to nothing, and Bi's in Bi₂Se₃ by over half.", "The gradients are those of the magnetic state, whose order, uneven filling of the orbitals or slight distortion can give a site a gradient or an asymmetry that the structure's symmetry forbids.", "The remaining notes are on the crystal's structure and ground state.", "r²SCAN can give a metal moments that are too large, or that the real one lacks, and can choose the wrong order."], "caution": "Some of these results are doubtful; see the notes after them.", "values": {"sites": null}, "structure": {"cell": {"a": 3.936, "c": 11.751}, "sites": [["Ta", "2g", 0, 0, 0.3262], ["V", "1a", 0, 0, 0], ["Pd", "1c", 0.5, 0.5, 0], ["Pd", "2e", 0, 0.5, 0.5], ["Pd", "2h", 0.5, 0.5, 0.3369], ["Pd", "4i", 0, 0.5, 0.1703]], "relaxed_in": "r²SCAN", "starting_structure": "a calculated one from the Alexandria database"}, "ground_state": {"method": "r²SCAN", "program": "dft", "energy_above_hull_meV_per_atom": 41, "magnetic_order": "antiferromagnetic"}, "notes_on_the_results": {"notes": ["The gradients are for atoms at rest. Vzz is the tensor's principal value of largest size, in 10²¹ V/m², and η its asymmetry. C_Q is the size of eQVzz/h, for ⁵¹V, which has spin 7/2 and Q = −52 mb (Stone, IAEA, INDC(NDS)-0833, 2021). A site's number counts its element's sites in the structure's order. None is given as a value, since a gradient at V didn't settle.", "The gradient at V didn't settle, since its Vzz of about −1.44 changes by 1.63 on a coarser mesh of k-points.", "Vzz at other sites: Ta −1.04, Pd1 −4.56, Pd2 −6.95, Pd3 −8.22, Pd4 −6.56. Vzz at Pd1 is unsure, since it changes much with the k-points.", "At another element's site that isn't called unsure, a coarser mesh of k-points may change the gradient by up to a quarter, or by 0.04 × 10²¹ V/m² where it is small."]}, "run_times": {"this_property": ["r²SCAN single point with electric field gradients, with its SCF unconverged (24 atoms, 512 k-points, spin-polarised): 5.7 min on 16 vCPUs (AMD EPYC).", "r²SCAN single point with electric field gradients, 2 runs (24 atoms, spin-polarised): 2.9 min (512 k-points) and 35 min (243 k-points) on 16 vCPUs (Intel Xeon).", "Together these used 12 vCPU-hours."]}}